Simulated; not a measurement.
{"formula": "CdInVF6", "space_group": "C2", "property": "refractive index and optical absorption", "method": {"name": "r²SCAN+U by independent particles, moved to HSE06's gap, without excitons, local fields, phonons or spin–orbit coupling", "program": "dft", "known_error": "We have no test on magnets, and in our tests on 54 other crystals with direct gaps over 1.2 eV, it missed the refractive index measured below the gap by 3% on average."}, "notes": ["In a magnet one shift for all transitions is crude, and those within an ion's own shell, which colour many such crystals, are missing.", "Spin–orbit coupling, which is left out, may change the gap and this spectrum.", "The onsets share the error of HSE06's gap. In our tests on 44 magnetic insulators of 3d metals, HSE06 missed the measured gap, mostly an edge of absorption, by 0.7 eV on average, and was usually too wide.", "Coordinates of k are in the reciprocal axes of the conventional cell.", "The remaining notes are on the crystal's structure and ground state.", "The crystal's structure is within 0.1 Å of space group P312.", "In our tests on five chlorides and bromides, the gap in r²SCAN with a U was up to 1.5 eV too narrow. We have tested no fluoride, whose gap may be several eV too narrow.", "r²SCAN+U can choose the wrong magnetic order, or give one to a crystal that really has none.", "With a U, an order of the d orbitals can distort a crystal far more than it really does."], "caution": "The crystal's structure or ground state is in some doubt; see the notes after the results.", "values": {"refractive_index_at_long_wavelengths": 1.62, "electronic_permittivity": 2.63, "refractive_index_at_589_nm": 1.65, "refractive_index_at_589_nm_by_polarisation": {"at 38° from c": 1.64, "at 38° from a": 1.66, "along b": 1.66}, "birefringence_at_long_wavelengths": 0.018, "birefringence_at_589_nm": 0.02, "abbe_number": 25, "onset_of_direct_absorption_at_1_per_μm_eV": 3.35, "onset_above_band_gap_eV": 0.12, "onset_of_direct_absorption_at_10_per_μm_eV": 5.24, "direct_absorption_at_589_nm_per_μm": 0, "efficiency_of_an_ideal_solar_cell_0.5_μm_thick_by_direct_absorption_percent": 1.4}, "structure": {"cell": {"a": 5.666, "b": 9.898, "c": 5.575, "beta": 90.08}, "sites": [["Cd", "2a", 0, 0, 0], ["In", "2b", 0, 0.3312, 0.5], ["V", "2a", 0, 0.6682, 0], ["F", "4c", 0.1178, 0.8163, 0.1995], ["F", "4c", 0.1604, 0.5347, 0.1969], ["F", "4c", 0.2104, 0.159, 0.1915]], "relaxed_in": "r²SCAN+U (U = 1 eV on V)", "starting_structure": "a calculated one from the Alexandria database"}, "ground_state": {"method": "r²SCAN+U", "program": "dft", "energy_above_hull_meV_per_atom": 68, "magnetic_order": "ferromagnetic", "kind_of_order_is_decided_in_this_method": false}, "notes_on_the_results": {"notes": ["Every transition is moved up by 1.59 eV, which makes the least direct gap 3.23 eV, as in HSE06. That is also its band gap.", "The transition across r²SCAN+U's least direct gap, at the zone-boundary point k = (0, 1, 0.5), is weak: its Kane energy 2|p|²/m is 0.04 eV, as a mean over polarisations. No transition at that point up to 3.0 eV higher has a mean Kane energy of 1 eV.", "Some polarisation reaches 1 per μm at 3.24 eV, and at 3.42 eV all of them do, a spread of 0.19 eV. The first polarisation lies at 39° from c and the last at 35° from a, 86° apart.", "Up to 10 eV, the mean ε₂, smoothed by 0.1 eV, has 6 peaks, of which the lowest in energy and the most prominent are 0.18 at 3.4 eV, 2.4 at 5.8 eV, 2.1 at 6.7 eV and 2.3 at 7.5 eV.", "The remaining notes are on the crystal's structure and ground state.", "The crystal's relaxation began in space group P312 with 9 atoms in the primitive cell, and didn't keep that symmetry.", "The magnetic order is undecided, since the lowest states are too close to rank with confidence.", "The gap depends on the order: in r²SCAN+U and on the same k-points, another state, with opposed spins and no net moment, has a gap that is 0.12 eV wider."]}, "run_times": {"this_property": ["HSE06 single point with band energies (9 atoms, 45 k-points, bands at 6 k-points, spin-polarised): 63 s on 16 vCPUs (Intel Xeon).", "r²SCAN+U single point with independent-particle optics (9 atoms, 288 k-points, 144-point k-mesh for the optics, 82 bands, k·p interpolation between the k-points, spin-polarised): 57 s on 16 vCPUs (Intel Xeon).", "r²SCAN+U single point with independent-particle optics (9 atoms, 288 k-points, 1 k-point for the optics, 20 empty bands, spin-polarised): 77 s on 16 vCPUs (Intel Xeon).", "Together these used 53 vCPU-minutes."]}}